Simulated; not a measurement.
{"formula": "FrRb2Ga9", "space_group": "I-4m2", "property": "refractive index and optical absorption", "method": {"name": "r²SCAN by independent particles, moved to HSE06's gap, without excitons, local fields, phonons or spin–orbit coupling", "program": "dft", "known_error": "In our tests on 54 crystals with direct gaps over 1.2 eV, it missed the refractive index measured below the gap by 3% on average, while Abbe numbers were about a quarter too high, and absorption near the edge was often only half the measured."}, "notes": ["Coordinates of k are in the reciprocal axes of the conventional cell.", "The remaining notes are on the crystal's structure and ground state.", "Nearly all the compounds of Fr from which the hull is built are copies of like elements' compounds, so a missing competing phase is likelier than usual."], "caution": "The crystal's structure or ground state is in some doubt; see the notes after the results.", "values": {"refractive_index_at_long_wavelengths": 5.06, "electronic_permittivity": 25.6, "refractive_index_at_589_nm": 4.65, "refractive_index_at_589_nm_by_polarisation": {"across c": 4.17, "along c": 5.49}, "birefringence_at_long_wavelengths": 0.427, "birefringence_at_589_nm": 1.315, "abbe_number": null, "onset_of_direct_absorption_at_1_per_μm_eV": 0.74, "onset_above_band_gap_eV": 0.27, "onset_of_direct_absorption_at_10_per_μm_eV": 0.87, "direct_absorption_at_589_nm_per_μm": 60, "efficiency_of_an_ideal_solar_cell_0.5_μm_thick_by_direct_absorption_percent": 11.5}, "structure": {"cell": {"a": 6.322, "c": 15.276}, "sites": [["Fr", "2a", 0, 0, 0], ["Rb", "4f", 0, 0.5, 0.1293], ["Ga", "2b", 0, 0, 0.5], ["Ga", "8i", 0.2076, 0, 0.2255], ["Ga", "8i", 0.3062, 0, 0.3896]], "relaxed_in": "r²SCAN", "starting_structure": "a guess, made by putting other elements into another crystal's structure, with its cell estimated from like compounds, by learned potentials and a fit to DFT's volumes"}, "ground_state": {"method": "r²SCAN", "program": "dft", "energy_above_hull_meV_per_atom": 6, "magnetic_order": "none"}, "notes_on_the_results": {"notes": ["Every transition is moved up by 0.18 eV, which makes the least direct gap 0.74 eV, as in HSE06. The band gap in HSE06 is 0.47 eV, and without phonons nothing is absorbed between the two.", "The transition across r²SCAN's least direct gap, at a point near k = (0.38, 0.38, 1), is allowed: its Kane energy 2|p|²/m is 2.24 eV, as a mean over polarisations (3.4 across c and 0.00 along c).", "The polarisations' onsets lie close together: their spread, from where one reaches 1 per μm to where all do, is 0.07 eV.", "Up to 8 eV, the mean ε₂, smoothed by 0.1 eV, has peaks of 26 at 1.5 eV and 29 at 2.4 eV.", "Light of 589 nm lies above the direct gap, so the index there is the real part of a complex one, which we haven't tested and which can change fast with the wavelength. The mean index doesn't rise from 656 nm to 486, where it is 5.08 and 3.70, so it has no Abbe number.", "Sunlight (AM1.5G) offers 66.8 mA/cm² above the band gap of 0.47 eV, of which a film 500 nm thick on a mirror, with no reflection at its front, absorbs 57.9 by direct transitions. With only the radiative loss of a perfect absorber with that gap, a film's efficiency would be 11.5%.", "The onsets share the error of HSE06's gap. In our tests on 27 semiconductors to which it gave under 1 eV, HSE06 missed the measured gap by 0.2 eV on average.", "The remaining notes are on the crystal's structure and ground state.", "In r²SCAN, a gap as narrow as this crystal's is often half the real one, or less."]}, "run_times": {"this_property": ["HSE06 single point with band energies (12 atoms, 75 k-points, bands at 9 k-points): 53 s on 32 vCPUs (Intel Xeon).", "r²SCAN single point with independent-particle optics, 2 runs (12 atoms, 147 k-points): 64 s (1 k-point for the optics, 19 empty bands) and 13 min (56 empty bands, k·p interpolation between the k-points) on 4 vCPUs (Intel Xeon).", "Together these used 85 vCPU-minutes."]}}